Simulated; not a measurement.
{"formula": "Zr2Ni6Ga", "space_group": "P-3m1", "property": "electric field gradients and quadrupole couplings", "method": {"name": "r²SCAN", "program": "our DFT code", "known_error": "In our tests on 74 crystals, 83 quadrupole couplings of various elements lay typically 10% from the measured ones, and within 25% four times in five, though small ones can be far off."}, "notes": ["The gradients are for atoms at rest. Vzz is the tensor's principal value of largest size. A coupling is the size of eQVzz/h, for the isotope's tabulated quadrupole moment Q (Stone, IAEA, INDC(NDS)-0833, 2021).", "The gradient at Ni is less sure than the known error says. In our repeats of gradients over 0.3 × 10²¹ V/m² that passed our other checks, our DFT code's and VASP's sizes differed by over a quarter at 17 of 48 sites of Ni and 12 of 44 of Ir, against 4% of all others."], "caution": "Some of these results are doubtful; see the notes after them.", "structure": {"cell": {"a": 5.045, "c": 5.428}, "sites": [["Zr", "2d", "1/3", "2/3", 0.1636], ["Ni", "6i", 0.1756, 0.8244, 0.6703], ["Ga", "1a", 0, 0, 0]], "relaxed_in": "r²SCAN", "starting_structure": "a calculated one from the Alexandria database"}, "values": {"sites": {"Zr": {"Vzz_1e21_V_per_m2": 0.71, "asymmetry": 0.0, "isotope": "91Zr", "quadrupole_coupling_size_MHz": 3.01, "highest_NQR_line_MHz": 0.902}, "Ni": {"Vzz_1e21_V_per_m2": 2.57, "asymmetry": 0.78, "isotope": "61Ni", "quadrupole_coupling_size_MHz": 10.0, "highest_NQR_line_MHz": 5.51}, "Ga": {"Vzz_1e21_V_per_m2": -5.18, "asymmetry": 0.0, "Vzz_axis": "along c", "isotope": "69Ga", "quadrupole_coupling_size_MHz": 21.4, "highest_NQR_line_MHz": 10.7}}}, "ground_state": {"method": "r²SCAN", "program": "our DFT code", "energy_above_hull_meV_per_atom": 68, "magnetic_order": "none"}, "notes_on_the_results": {"notes": ["By Löwdin's projections, Ga's p orbital along the axis of Vzz holds 0.97 electrons, and the two across it 0.94 each on average. These counts move charge from anions to cations, so they compare only between sites with like neighbours, and to about 0.03 electron. In our tests an imbalance of under 0.2 electron followed the gradient poorly.", "At Zr and Ni, a coarser mesh of k-points may change the gradient by up to a quarter, or by 0.04 × 10²¹ V/m² where it is small."]}, "run_times": {"this_property": ["Our DFT code, r²SCAN single point with electric field gradients, 2 runs (9 atoms): 15 s (1,764 k-points) and 36 s (3,840 k-points) on 16 vCPUs (Intel Xeon).", "Our DFT code, r²SCAN single point (9 atoms, 900 k-points): 16 s on 4 vCPUs (AMD EPYC).", "Together these used 15 vCPU-minutes."]}}